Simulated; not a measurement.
{"formula": "AgCoF3", "space_group": "R-3c", "property": "a calculation that gave no result", "of": {"calculation": "magnetocrystalline anisotropy", "settings": {"functional": "r2SCAN", "self-consistent": false}}, "method": {"name": "magnetocrystalline anisotropy, for the crystal as relaxed in r²SCAN+U (U = 2.3 eV on Co)", "program": "dft"}, "notes": ["The remaining notes are on the crystal's structure and ground state.", "In our tests on five chlorides and bromides, the gap in r²SCAN with a U was up to 1.5 eV too narrow. We have tested no fluoride, whose gap may be several eV too narrow.", "r²SCAN+U can choose the wrong magnetic order, or give one to a crystal that really has none."], "structure": {"cell": {"a": 5.689, "c": 13.441}, "sites": [["Ag", "6a", 0, 0, 0.25], ["Co", "6b", 0, 0, 0], ["F", "18e", 0.4185, 0, 0.25]], "relaxed_in": "r²SCAN+U (U = 2.3 eV on Co)", "starting_structure": "a calculated one from the Alexandria database"}, "ground_state": {"method": "r²SCAN+U", "program": "dft", "energy_above_hull_meV_per_atom": 0, "magnetic_order": "antiferromagnetic"}, "notes_on_the_results": {"notes": ["The anisotropy is not settled, since r²SCAN loses the gap that the crystal has in its ground state; and since the spins' response to spin–orbit coupling comes out unstable in second variation. The finest k-mesh has 343 points, with a smearing of 0.1 eV. An unstable response may be the method's fault, or the calculated collinear order may be no minimum."]}, "run_times": {"this_calculation": ["r²SCAN single point with force-theorem magnetic anisotropy, stopped by an error, 3 runs (10 atoms, 4×4×4 k-mesh, spin-polarised): 13 to 37 s each on 16 vCPUs (AMD EPYC), summing to 67 s.", "r²SCAN single point (10 atoms, 4×4×4 k-mesh, spin-polarised): 11 s on 4 vCPUs (AMD EPYC).", "r²SCAN single point (10 atoms, 7×7×7 k-mesh, spin-polarised): 14 s on 16 vCPUs (AMD EPYC).", "pymatgen, Ewald sums of magnetic dipoles: 1 s on 4 vCPUs (AMD EPYC).", "Together these used 22 vCPU-minutes."]}}